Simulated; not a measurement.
{"formula": "FeNiIr2", "space_group": "C2/m", "property": "relaxed structure and formation energy", "method": {"name": "r²SCAN", "program": "dft", "known_error": "On magnetic metals in our tests, it missed measured formation enthalpies by 0.08 eV per atom and volumes by 2% on average. Its competing phases and elements may have used any of our builds. Put on one zero, their energies agreed within 0.13 meV per atom in nine of ten, but about one magnetic run in fifty ended in another state."}, "notes": ["A learned potential took the relaxation's first steps, and DFT finished it. No distortion of lower symmetry was looked for, except any that an order of spins or orbitals brings, so the crystal may be unstable against one.", "The values with spin–orbit coupling rest on a further run, with no atom moved and the spins started along c. All the others leave it out.", "The hull is built from a list of measured and predicted phases of these elements, in the same method. Most of those were relaxed by a learned potential and then loosely by DFT, which in a few left the potential's cell as it was.", "In our tests the cohesive energies of 22 transition metals missed by 0.4 eV per atom on average, and a compound carries its elements' errors in proportion.", "The states at the Fermi level are averaged over about 0.1 eV.", "The formation energy is relative to ferromagnetic bcc Fe, ferromagnetic fcc Ni and fcc Ir.", "Our list of phases has no other structure of this formula, so none was compared.", "r²SCAN puts the magnetic metals Cr, Fe and Co too low in energy beside many of their compounds, so one that has been made can seem unstable, most of all where that element is among its competing phases. In our tests, the formation energies of CoSb, Co₂P, Zr₂Co, HfCo₂, FeGe, FeSi and Cr₃Si lay about 0.1 to 0.2 eV per atom above measured ones, but those of Pt's alloys with Cr or Fe (CrPt₃, FePt, FePt₃ and Fe₃Pt) lay about as far below.", "r²SCAN can give a metal moments that are too large, or that the real one lacks, and can choose the wrong order."], "structure": {"cell": {"a": 8.502, "b": 2.676, "c": 4.646, "beta": 100.43}, "sites": [["Fe", "2a", 0, 0, 0], ["Ni", "2d", 0, 0.5, 0.5], ["Ir", "4i", 0.2517, 0, 0.7488]], "relaxed_in": "r²SCAN", "before_relaxation": {"source": "a calculated one from the Alexandria database", "space_group": "C2/m", "cell": {"a": 8.589, "b": 2.687, "c": 4.657, "beta": 100.47}, "sites": [["Fe", "2a", 0, 0, 0], ["Ni", "2d", 0, 0.5, 0.5], ["Ir", "4i", 0.2515, 0, 0.7483]]}}, "values": {"formation_energy_eV_per_atom": -0.08, "energy_above_hull_meV_per_atom": 40, "cohesive_energy_eV_per_atom": 5.97, "band_gap_eV": 0.0, "states_at_fermi_level_per_eV_per_atom": 0.93, "unenhanced_sommerfeld_coefficient_mJ_per_K2_per_mol_of_atoms": 2.18, "density_g_per_cm3": 15.94, "volume_Å3_per_atom": 13.0, "magnetic_order": "antiferromagnetic", "kind_of_order_is_decided_in_this_method": true, "net_moment_μB_per_formula_unit": 0.0, "formation_energy_with_spin_orbit_eV_per_atom": -0.089, "band_gap_with_spin_orbit_eV": 0.0, "states_at_fermi_level_with_spin_orbit_per_eV_per_atom": 0.91, "dimensions_of_bonding": 3, "is_polar": false, "nearest_neighbours_Å": {"Ni–Ir": 2.58, "Fe–Ir": 2.59}, "neighbours": {"Fe": "6 Ir (4 at 2.59 and 2 at 2.62 Å), 2 Fe at 2.68 Å and 4 Ni at 2.68 Å [cuboctahedron]", "Ni": "6 Ir (2 at 2.58 and 4 at 2.61 Å), 2 Ni at 2.68 Å and 4 Fe at 2.68 Å [cuboctahedron]", "Ir": "3 Ni (1 at 2.58 and 2 at 2.61 Å), 3 Fe (2 at 2.59 and 1 at 2.62 Å) and 6 Ir (2 at 2.67, 2 at 2.68 and 2 at 2.70 Å) [cuboctahedron]"}, "lowest_mixture_of_other_formulas": [{"formula": "FeIr7", "space_group": "Fm-3m", "share_of_atoms": 0.444, "formation_energy_eV_per_atom": -0.071, "structure_is_from": "Alexandria"}, {"formula": "FeNi3", "space_group": "Pm-3m", "share_of_atoms": 0.333, "formation_energy_eV_per_atom": -0.13, "structure_is_from": "the Materials Project"}, {"formula": "FeIr", "space_group": "Pm-3m", "share_of_atoms": 0.222, "formation_energy_eV_per_atom": -0.2, "structure_is_by_analogy": true}], "energy_above_that_mixture_meV_per_atom": 40}, "run_times": {"relaxation_and_ground_state": ["The learned potential PET-OMat, first guess at the structure, which DFT may not use (4 atoms): 16 s on 4 vCPUs (Intel Xeon).", "r²SCAN single point, 9 runs (4 atoms): from 9 s (192 k-points, spin-polarised) to 25 s (1,024 k-points, spin-polarised, light settings) on 4 vCPUs (Intel Xeon), summing to 2.9 min.", "r²SCAN single point, 9 runs (spin-polarised): from 8 s (8 atoms, 486 k-points, light settings) to 2.0 min (16 atoms, 256 k-points, light settings) on 16 vCPUs (Intel Xeon), summing to 6.8 min.", "r²SCAN relaxation, 5 runs (spin-polarised): from 14 s (8 atoms, 336 k-points, 6 steps) to 77 s (4 atoms, 3,960 k-points, 6 steps) on 16 vCPUs (Intel Xeon), summing to 2.6 min.", "r²SCAN single point with band energies (8 atoms, 792 k-points, bands at 572 k-points, spin-polarised): 38 s on 16 vCPUs (Intel Xeon).", "r²SCAN single point with density of states (8 atoms, 192 k-points, 1,536-point k-mesh for the density of states, spin-polarised): 28 s on 16 vCPUs (Intel Xeon).", "r²SCAN+SOC single point with density of states (8 atoms, 192 k-points, 1,536-point k-mesh for the density of states): 38 s on 16 vCPUs (AMD EPYC).", "Together these used 3.2 vCPU-hours."]}}